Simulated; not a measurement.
{"formula": "C19H14FNO2", "space_group": "P-1", "property": "spin–orbit splittings at the band edges", "method": {"name": "r²SCAN with spin–orbit coupling", "program": "dft", "known_error": "In our tests on 11 semiconductors with no atom heavier than tellurium, r²SCAN's split-off energies were typically 5% under the measured ones (in Carrier and Wei, arXiv:cond-mat/0403409), while its gaps are usually too narrow, and its spin splittings have had only one test against measurement (Sakano et al., arXiv:1205.3005)."}, "notes": ["The bands, and so the gap, were made self-consistent with spin–orbit coupling, with no atom moved.", "The crystal has an inversion, which with time reversal keeps every level twofold, so no band's spins are split.", "Coordinates of k are in the reciprocal axes of the conventional cell.", "The remaining notes are on the crystal's structure and ground state.", "In a crystal of molecules, the gap in r²SCAN+rVV10 was typically 35 to 45% narrower than by G₀W₀ in our tests."], "structure": {"cell": {"a": 9.147, "b": 9.355, "c": 9.756, "alpha": 78.38, "beta": 61.68, "gamma": 73.53}, "sites": [["C", "2i", 0.0049, 0.4466, 0.2272], ["C", "2i", 0.0161, 0.1958, 0.1882], ["C", "2i", 0.029, 0.6498, 0.8408], ["C", "2i", 0.085, 0.3885, 0.3234], ["C", "2i", 0.0953, 0.1381, 0.2847], ["C", "2i", 0.1312, 0.2337, 0.3524], ["C", "2i", 0.2073, 0.1663, 0.462], ["C", "2i", 0.232, 0.7224, 0.2499], ["C", "2i", 0.2513, 0.1284, 0.7528], ["C", "2i", 0.3048, 0.25, 0.4853], ["C", "2i", 0.2891, 0.7375, 0.3539], ["C", "2i", 0.3524, -0.001, 0.8103], ["C", "2i", 0.351, 0.6916, 0.0985], ["C", "2i", 0.418, 0.3349, 0.3747], ["C", "2i", 0.4213, 0.3072, 0.8477], ["C", "2i", 0.4625, 0.7236, 0.3065], ["C", "2i", 0.4812, 0.2699, 0.5787], ["C", "2i", 0.4764, 0.3232, 0.9528], ["C", "2i", 0.4708, 0.655, 0.5685], ["H", "2i", 0.0122, 0.8789, 0.8634], ["H", "2i", 0.031, 0.4331, 0.7938], ["H", "2i", 0.0924, 0.6054, 0.9152], ["H", "2i", 0.1095, 0.4632, 0.3779], ["H", "2i", 0.1273, 0.0187, 0.3116], ["H", "2i", 0.0982, 0.7375, 0.2822], ["H", "2i", 0.1988, 0.7647, 0.4722], ["H", "2i", 0.291, 0.9877, 0.9376], ["H", "2i", 0.2858, 0.3225, 0.8864], ["H", "2i", 0.3487, 0.9002, 0.7689], ["H", "2i", 0.371, 0.5935, 0.623], ["H", "2i", 0.3858, 0.3486, 0.0713], ["H", "2i", 0.4246, 0.3786, 0.2614], ["H", "2i", 0.4848, 0.0047, 0.7644], ["O", "2i", 0.098, 0.1641, 0.8149], ["O", "2i", 0.1929, 0.0406, 0.528], ["N", "2i", 0.3464, 0.2094, 0.6101], ["F", "2i", 0.2965, 0.675, 0.9971]], "relaxed_in": "r²SCAN+rVV10", "starting_structure": "a measured one from the Crystallography Open Database"}, "values": {"r²SCAN_gap_without_the_coupling_eV": 2.58, "r²SCAN_gap_with_the_coupling_eV": 2.58, "valence_top_at": "Γ", "conduction_bottom_at": "zone-boundary point k = (0.5, 0.5, 0)", "valence_spin_splitting_meV": 0, "valence_spin_splitting_coefficient_α_eV_Å": 0, "conduction_spin_splitting_meV": 0, "conduction_spin_splitting_coefficient_α_eV_Å": 0}, "ground_state": {"method": "r²SCAN+rVV10", "program": "dft", "energy_above_hull_meV_per_atom": 243, "magnetic_order": "none"}, "notes_on_the_results": {"notes": ["Without the coupling, neither edge is a threefold level that lies clear of the other bands, so no split-off energy is given.", "The remaining notes are on the crystal's structure and ground state.", "Its volume ends 9% smaller than in the measured structure from which it began. The calculation leaves out thermal and zero-point expansion."]}, "run_times": {"this_property": ["r²SCAN single point, 2 runs (74 atoms): 7 s (18 k-points) and 35 s (60 k-points) on 16 vCPUs.", "r²SCAN single point with band energies, 3 runs (74 atoms, 18 k-points): from 20 s (bands at 15 k-points) to 51 s (bands at 69 k-points) on 16 vCPUs (Intel Xeon), summing to 1.8 min.", "r²SCAN+SOC single point with band energies (74 atoms, 18 k-points, with a search for the band edges over many further k-points): 24 s on 16 vCPUs (AMD EPYC).", "Together these used 47 vCPU-minutes."]}}